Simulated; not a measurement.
{"formula": "Eu2CuTe4", "space_group": "P-4m2", "property": "band gap", "method": {"name": "HSE06, without phonons or spin–orbit coupling", "program": "dft", "known_error": "In our tests HSE06 left no gap in two magnets that are measured to have one of about 1 eV or more."}, "notes": ["The calculation keeps the crystal's symmetry, so it could miss a gap that needs orbitals or charges to order, or atoms to pair.", "The remaining notes are on the crystal's structure and ground state.", "r²SCAN puts Eu's filled 4f levels too high, which narrows the gap of a compound of divalent Eu or closes it, and its volume can be 5% too small."], "caution": "The crystal's structure or ground state is in some doubt; see the notes after the results.", "structure": {"cell": {"a": 4.461, "c": 9.821}, "sites": [["Eu", "2g", 0, 0.5, 0.2387], ["Cu", "1a", 0, 0, 0], ["Te", "1c", 0.5, 0.5, 0.5], ["Te", "1d", 0, 0, 0.5], ["Te", "2g", 0, 0.5, 0.8602]], "relaxed_in": "r²SCAN+rVV10", "starting_structure": "a calculated one from the Materials Project"}, "values": {"band_gap_eV": 0.0}, "ground_state": {"method": "r²SCAN+rVV10", "program": "dft", "energy_above_hull_meV_per_atom": 0, "band_gap_eV": 0.0, "band_gap_with_spin_orbit_eV": 0.0, "magnetic_order": "ferromagnetic"}, "notes_on_the_results": {"notes": ["Neither spin has a gap at the Fermi level in HSE06.", "The remaining notes are on the crystal's structure and ground state.", "r²SCAN+rVV10 can choose the wrong magnetic order in a metal."]}, "run_times": {"this_property": ["HSE06 single point with band energies, 2 runs (7 atoms, 72 k-points, bands at 5 k-points, spin-polarised): 74 s to 1.7 min each on 16 vCPUs (Intel Xeon).", "PBEsol+U single point, 2 runs (7 atoms, 16 k-points, spin-polarised): 7 to 9 s each on 4 vCPUs (Intel Xeon).", "PBEsol+U search for the lowest filling of the orbitals (7 atoms, 16 k-points, spin-polarised, light settings): 8 s on 4 vCPUs (Intel Xeon).", "Together these used 49 vCPU-minutes."]}}